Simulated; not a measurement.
{"formula": "Ba2AsTe4", "space_group": "P2_1/m", "property": "orbital make-up of the electronic states", "method": {"name": "r²SCAN+rVV10, with Löwdin's projections of the states", "program": "our DFT code", "known_error": "In our tests on 61 crystals, our DFT code and VASP agreed within 0.05 eV on a centre and 1 point on a share nine times in ten, but another choice of orbitals often changes a share by 10 to 60% of itself, and typically moves a centre by 0.1 eV, or by 0.3 for an early metal's d and 0.7 for a metal's p."}, "notes": ["Our DFT code projects the states on free atoms' orbitals, made orthogonal by Löwdin's method, and our own script averages over energy, so counts and shares are approximate.", "A shell's centre is the mean energy of the middle 80% of its filled states, over all its element's atoms, and its marks are the means around their 10% and 90% points. Its count includes its share of the bonds, so a formally empty shell has one too.", "Energies are from the Fermi level, and states are counted down to −17 eV. A shell may have gaps between its marks, so its centre is a mean and needn't be a level. Weight in a distant band can pull a mark far out, and the centre too.", "Densities of states are of both spins, and are converged to about 5%, except beside narrow peaks and in dips. Those at the Fermi level are averaged over about 0.1 eV, so beside a steep edge they take in its tail.", "The rest of the states lies in shells that aren't named, such as most elements' outer s, or in no orbital, as between the atoms. Most metals' empty p shells aren't projected on, so their neighbours' counts and shares take in part of that weight.", "The empty d shell of Ba is projected on for the shares, and not for the counts.", "The d shell of Ba is wide enough to take in part of the neighbours' states, so its weight at the Fermi level can be too high.", "These states are calculated without spin–orbit coupling, which would split Ba 5p and Te 5p."], "structure": {"cell": {"a": 7.728, "b": 7.536, "c": 9.001, "beta": 105.63}, "sites": [["Ba", "2e", 0.2221, 0.25, 0.0434], ["Ba", "2e", 0.2886, 0.25, 0.5802], ["As", "2e", 0.7489, 0.25, 0.6819], ["Te", "2e", 0.6127, 0.25, 0.3495], ["Te", "2e", 0.6386, 0.25, 0.9565], ["Te", "4f", -0.0173, 0.5037, 0.7264]], "relaxed_in": "r²SCAN+rVV10", "starting_structure": "a calculated one from the Alexandria database"}, "values": {"filled_shells": {"Ba 5p": {"electrons_per_atom": 6.0, "centre_eV": -13.34, "lower_mark_eV": -13.7, "upper_mark_eV": -12.7}, "As 4s": {"electrons_per_atom": 1.8, "centre_eV": -11.31, "lower_mark_eV": -13.8, "upper_mark_eV": -5.8}, "As 4p": {"electrons_per_atom": 3.2, "centre_eV": -4.23, "lower_mark_eV": -9.7, "upper_mark_eV": -1.6}, "Te 5s": {"electrons_per_atom": 1.9, "centre_eV": -10.41, "lower_mark_eV": -12.4, "upper_mark_eV": -7.7}, "Te 5p": {"electrons_per_atom": 4.7, "centre_eV": -1.96, "lower_mark_eV": -4.4, "upper_mark_eV": -0.6}}, "states_at_the_fermi_level_per_eV_per_atom": 0.16, "mean_states_per_eV_per_atom_in_ranges_from_the_fermi_level": {"−1.5 to 0 eV": 0.87, "−0.3 to 0 eV": 0.2, "0 to 0.3 eV": 0.15, "0 to 1.5 eV": 0.12}, "shares_at_the_fermi_level_percent": {"Te 5p": 72, "As 4p": 9, "As 4s": 7, "Ba 5d": 7, "Te 5s": 2, "the rest": 3}, "states_at_the_fermi_level_per_eV_per_atom_of_its_element": {"Ba 5d": 0.036, "As 4s": 0.073, "As 4p": 0.1, "Te 5s": 0.006, "Te 5p": 0.19}}, "ground_state": {"method": "r²SCAN+rVV10", "program": "our DFT code", "energy_above_hull_meV_per_atom": 96, "magnetic_order": "none"}, "notes_on_the_results": {"notes": ["Within 1.5 eV of the Fermi level the density of states, per eV and atom and averaged over about 0.1 eV, is highest (1.35) at −1.20 eV. It stays above half of that from −1.88 to −0.48 eV, which reaches beyond those 1.5 eV. Unaveraged, it is under 0.002, as in a gap or a very light band, from about +0.92 to +1.27 eV."]}, "run_times": {"this_property": ["Our DFT code, r²SCAN+rVV10 single point with density of states, 2 runs (14 atoms, 100 k-points, 648-point k-mesh for the density of states): 61 s to 2.5 min each on 16 vCPUs.", "Of these, the runs added for the analysis of the shells (methods run: r²SCAN+rVV10) used 16 vCPU-minutes.", "Of these, the runs added for the analysis of the Fermi level (methods run: r²SCAN+rVV10) used 41 vCPU-minutes.", "A calculation may also rest on runs that weren't added for it."]}}